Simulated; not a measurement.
{"formula": "Rb2AgPu3O12", "space_group": "R-3m", "property": "magnetic ground state among collinear orders", "method": {"name": "r²SCAN", "program": "dft", "known_error": "On compounds of Ce, Yb and the actinides in our tests, it told rightly whether a magnet has a net moment or is an antiferromagnet in 29 of 41, and gave moments to 30 of 43 that have no magnetic order."}, "notes": ["The moments are spins alone, and a site's is that within a sphere whose radius is about 0.4 of its atom's shortest bond.", "A label such as O1 counts that element's sites, in the structure's order.", "The values with spin–orbit coupling rest on a further run, with no atom moved and the spins started along c. All the others leave it out. A small change in an actinide's spin doesn't show that the coupling matters little.", "A partly filled 5f shell has several states in r²SCAN, and a calculation can end in one that is up to 0.1 eV per atom above the lowest, with another gap and another ranking of the magnetic orders.", "The moments on plutonium are the spins alone, without the orbital moment, which opposes the spin and is usually as large or larger. The real moments on plutonium, and their order, may be quite different, or they may vanish.", "r²SCAN puts the filled 5f levels of plutonium too high and the empty ones too low, so the real gap may be much wider than r²SCAN's, as it was by 1.5 to 2 eV in our tests of three dioxides.", "With spin–orbit coupling a gap in r²SCAN is usually too narrow, so it needn't be nearer the real one than the gap without."], "caution": "Some of these results are doubtful; see the notes after them.", "structure": {"cell": {"a": 7.977, "c": 17.003}, "sites": [["Rb", "6c", 0, 0, 0.3848], ["Ag", "3a", 0, 0, 0], ["Pu", "9d", 0.5, 0, 0.5], ["O", "18h", 0.1283, 0.8717, 0.1725], ["O", "18h", 0.159, 0.841, 0.9398]], "relaxed_in": "r²SCAN", "starting_structure": "a calculated one from the Alexandria database"}, "values": {"magnetic_order": "ferrimagnetic", "kind_of_order_is_decided_in_this_method": false, "net_moment_μB_per_formula_unit": 1.0, "magnetisation_T": 0.037, "site_moments_μB": {"Pu": [1.0, -1.03], "O1": [-0.01, -0.07], "O2": [0.04, -0.05]}, "with_spin_orbit": {"sizes_of_spin_moments_μB": {"Pu": 0.96}, "net_spin_moment_μB_per_formula_unit": 0.96}, "without_it_on_the_same_k_points": {"sizes_of_spin_moments_μB": {"Pu": 1.01}, "net_spin_moment_μB_per_formula_unit": 1.0}, "list_of_orders": [{"order": "the ground state's order (spins opposed in 2/3 of the Pu–Pu pairs at 3.99 Å, 2/3 at 6.12 Å and 2/3 at 6.91 Å)", "energy_meV_per_magnetic_atom": -10.0}, {"order": "spins opposed in 2/3 of the Pu–Pu pairs at 3.99 Å, 1/3 at 6.12 Å and 2/3 at 6.91 Å", "energy_meV_per_magnetic_atom": -10.0}, {"order": "spins opposed in 2/3 of the Pu–Pu pairs at 3.99 Å, 1/3 at 6.12 Å and 1/3 at 6.91 Å", "energy_meV_per_magnetic_atom": -9.7}, {"order": "spins opposed in none of the Pu–Pu pairs at 3.99 Å, all at 6.12 Å and none at 6.91 Å", "energy_meV_per_magnetic_atom": -0.2}, {"order": "parallel spins", "energy_meV_per_magnetic_atom": 0}]}, "ground_state": {"method": "r²SCAN", "program": "dft", "energy_above_hull_meV_per_atom": 56}, "notes_on_the_results": {"notes": ["By their coarse meshes of k-points, the list's energies can be several meV off.", "The magnetic order is undecided, since the lowest states are too close to rank with confidence. One of them has opposed spins and no net moment, and the values are for another. Spins are opposed in 2/3 of the Pu–Pu pairs at 3.99 Å. The pairs that O bridges at over 140° are Pu–O–Pu at 3.99 Å (145°), 2/3 opposed.", "This is the lowest state found from six collinear starts. The list's distances and energies, per Pu, are from rougher runs with fewer k-points, on the structure relaxed from parallel spins. With the full k-points, and relaxed only where that promised a gain, this state lies 10.0 meV per Pu below parallel spins. Relaxing this order promised next to no gain, so its structure is the one to which the parallel start relaxed. The list leaves out the state without moments, which lies at +668."]}}